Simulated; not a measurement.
{"formula": "KIn3S5", "space_group": "C2/m", "property": "spin–orbit splittings at the band edges", "method": {"name": "r²SCAN with spin–orbit coupling", "program": "dft", "known_error": "In our tests on 11 semiconductors with no atom heavier than tellurium, r²SCAN's split-off energies were typically 5% under the measured ones (in Carrier and Wei, arXiv:cond-mat/0403409), while its gaps are usually too narrow, and its spin splittings have had only one test against measurement (Sakano et al., arXiv:1205.3005)."}, "notes": ["The bands, and so the gap, were made self-consistent with spin–orbit coupling, with no atom moved.", "The crystal has an inversion, which with time reversal keeps every level twofold, so no band's spins are split.", "Coordinates of k are in the reciprocal axes of the conventional cell.", "The remaining notes are on the crystal's structure and ground state.", "The gap in r²SCAN is typically 20 to 30% too narrow, by our tests."], "values": {"r²SCAN_gap_without_the_coupling_eV": 2.01, "r²SCAN_gap_with_the_coupling_eV": 2.01, "valence_top_at": "near k = (0.01, 0.22, 0.02)", "conduction_bottom_at": "Γ", "valence_spin_splitting_meV": 0, "valence_spin_splitting_coefficient_α_eV_Å": 0, "conduction_spin_splitting_meV": 0, "conduction_spin_splitting_coefficient_α_eV_Å": 0}, "structure": {"cell": {"a": 20.631, "b": 3.86, "c": 12.977, "beta": 122.62}, "sites": [["K", "4i", 0.2449, 0, 0.3104], ["In", "2a", 0, 0, 0], ["In", "2c", 0, 0, 0.5], ["In", "4i", 0.3362, 0, 0.0966], ["In", "4i", 0.4538, 0, 0.6971], ["S", "4i", 0.0709, 0, 0.8881], ["S", "4i", 0.1163, 0, 0.4528], ["S", "4i", 0.2365, 0, 0.8689], ["S", "4i", 0.4107, 0, 0.8416], ["S", "4i", 0.4373, 0, 0.3438]], "relaxed_in": "r²SCAN", "starting_structure": "a calculated one from the Open Quantum Materials Database"}, "ground_state": {"method": "r²SCAN", "program": "dft", "energy_above_hull_meV_per_atom": 0, "magnetic_order": "none"}, "notes_on_the_results": {"notes": ["Without the coupling, neither edge is a threefold level that lies clear of the other bands, so no split-off energy is given."]}, "run_times": {"this_property": ["r²SCAN+SOC single point with band energies (18 atoms, 24 k-points, with a search for the band edges over many further k-points): 37 s on 16 vCPUs (Intel Xeon)."]}}